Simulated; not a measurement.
{"formula": "C19H16ClNO", "space_group": "P-1", "property": "effective masses", "method": {"name": "r²SCAN+rVV10 without spin–orbit coupling or phonons, as the bare bands' conductivity masses, averaged over each edge's carriers at 300 K", "program": "The DFT code and BoltzTraP2 26.3.1", "known_error": "We have no test on crystals of molecules, whose masses depend strongly on the functional, and whose real carriers often hop as small polarons."}, "notes": ["A carrier's mass is the harmonic mean over directions.", "The distance to the next band is the least at one k-point, among the states within 0.1 eV of the edge.", "Coordinates of k are in the reciprocal axes of the conventional cell.", "The remaining notes are on the crystal's structure and ground state.", "In a crystal of molecules, the gap in r²SCAN+rVV10 was typically 35 to 45% narrower than by G₀W₀ in our tests."], "values": {"electron_mass_mₑ": 2.4, "electron_masses_by_direction_mₑ": {"at 18° from [111]": 1.3, "at 26° from [11−1]": 3.0, "at 20° from [1−10]": 5.6}, "electron_density_of_states_mass_mₑ": 2.3, "effective_density_of_conduction_states_at_300_K_per_cm3": 9e+19, "conduction_bottom_at": "zone-boundary point k = (0, 0, 0.5)", "distance_to_the_next_conduction_band_eV": 0.21, "hole_mass_mₑ": 2.0, "hole_masses_by_direction_mₑ": {"at 6° from [101]": 0.87, "at 22° from [11−1]": 4.4, "at 20° from [1−10]": 7.1}, "hole_density_of_states_mass_mₑ": 2.4, "effective_density_of_valence_states_at_300_K_per_cm3": 9.6e+19, "valence_top_at": "zone-boundary point k = (0.5, 0, 0)", "distance_to_the_next_valence_band_eV": 0.21}, "structure": {"cell": {"a": 7.753, "b": 8.457, "c": 11.584, "alpha": 75.48, "beta": 80.02, "gamma": 83.1}, "sites": [["C", "2i", 0.0187, 0.3346, 0.1328], ["C", "2i", 0.0421, 0.748, 0.9394], ["C", "2i", 0.0619, 0.2157, 0.9588], ["C", "2i", 0.0718, 0.0473, 0.6454], ["C", "2i", 0.1506, 0.2023, 0.6431], ["C", "2i", 0.1898, 0.3852, 0.1022], ["C", "2i", 0.217, 0.4323, 0.2856], ["C", "2i", 0.231, 0.2682, 0.9286], ["C", "2i", 0.2451, 0.4374, 0.4902], ["C", "2i", 0.2613, 0.5198, 0.3677], ["C", "2i", 0.2786, 0.5134, 0.5787], ["C", "2i", 0.2945, 0.3542, -0.0025], ["C", "2i", 0.3112, 0.6851, 0.3334], ["C", "2i", 0.323, 0.7813, 0.2137], ["C", "2i", 0.3283, 0.6703, 0.5455], ["C", "2i", 0.3433, 0.7608, 0.4243], ["C", "2i", 0.3622, 0.9423, 0.1858], ["C", "2i", 0.3833, 0.9262, 0.3925], ["C", "2i", 0.3922, 1.0164, 0.2756], ["H", "2i", 0.0113, 0.1492, 0.905], ["H", "2i", 0.0305, 0.9266, 0.4119], ["H", "2i", 0.0126, -0.0075, 0.737], ["H", "2i", 0.0671, 0.6362, 0.7898], ["H", "2i", 0.0549, 0.2852, 0.685], ["H", "2i", 0.1459, 0.3234, 0.3294], ["H", "2i", 0.171, 0.9581, 0.6148], ["H", "2i", 0.2667, 0.1764, 0.6887], ["H", "2i", 0.2705, 0.4464, 0.6719], ["H", "2i", 0.316, 0.2394, 0.8507], ["H", "2i", 0.3008, 0.7261, 0.1436], ["H", "2i", 0.3583, 0.7267, 0.6135], ["H", "2i", 0.3678, 1.0131, 0.0934], ["H", "2i", 0.4258, 0.3959, 0.9724], ["H", "2i", 0.4007, 0.9828, 0.4634], ["H", "2i", 0.4197, 0.1441, 0.2529], ["O", "2i", 0.2019, 0.2814, 0.5183], ["N", "2i", 0.2566, 0.4719, 0.1698], ["Cl", "2i", 0.2558, 0.8081, 0.9001]], "relaxed_in": "r²SCAN+rVV10", "starting_structure": "a measured one from the Crystallography Open Database"}, "ground_state": {"method": "r²SCAN+rVV10", "program": "dft", "energy_above_hull_meV_per_atom": 224, "magnetic_order": "none"}, "notes_on_the_results": {"notes": ["The remaining notes are on the crystal's structure and ground state.", "Its volume ends 8% smaller than in the measured structure from which it began. The calculation leaves out thermal and zero-point expansion."]}, "run_times": {"this_property": ["r²SCAN+rVV10 single point with band energies, 5 runs (76 atoms, 18 k-points): from 14 s (bands at 46 k-points) to 55 s (bands at 320 k-points) on 16 vCPUs (AMD EPYC), summing to 3.2 min.", "BoltzTraP2, band interpolation and Boltzmann transport (76 atoms, 4 bands, 569 irreducible k-points): 6 s on 4 vCPUs (Intel Xeon).", "Together these used 52 vCPU-minutes."]}}